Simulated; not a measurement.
{"formula": "Na3Sc3CrO8", "space_group": "R-3m", "property": "orbital make-up of the electronic states", "method": {"name": "r²SCAN+U (U = 1 eV on Cr), with Löwdin's projections of the states", "program": "our DFT code", "known_error": "In our tests on eleven compounds of Cr to Ni, VASP's U, which acts on other orbitals than our DFT code's, gave the d states 1 to 9 points more of the valence edge, in one made the lowest empty state another band's, and moved the d states' centre up by up to 0.4 eV and the anion's p down by up to 0.6 in the five where those were compared, while another choice of orbitals often changes a share by 10 to 60% of itself."}, "notes": ["Our DFT code projects the states on free atoms' orbitals, made orthogonal by Löwdin's method, and our own script averages over energy, so counts and shares are approximate.", "A shell's centre is the mean energy of the middle 80% of its filled states, over all its element's atoms, and its marks are the means around their 10% and 90% points. Its count includes its share of the bonds, so a formally empty shell has one too.", "What a shell has below the lowest energy that is counted, as in the 2s bands of N, O and F, is left out, so its count can be short.", "Energies are from the valence-band top, and states are counted down to −12 eV. A shell may have gaps between its marks, so its centre is a mean and needn't be a level. Weight in a distant band can pull a mark far out, and the centre too.", "The U lowers the filled states of the shell that it acts on and raises the empty ones, so these figures depend on its size.", "The shares of the highest filled and the lowest empty state are means over any states that are degenerate with them. Those within 0.3 eV can differ, since a flatter band nearby can outweigh that state.", "The rest of the states lies in shells that aren't named, such as most elements' outer s, or in no orbital, as between the atoms. Most metals' empty p shells aren't projected on, so their neighbours' counts and shares take in part of that weight.", "The d shell of Sc is wide enough to take in part of the neighbours' states, so its weight in the filled states can be too high.", "The remaining notes are on the crystal's structure and ground state.", "r²SCAN+U can choose the wrong magnetic order, or give one to a crystal that really has none."], "caution": "The crystal's structure or ground state is in some doubt; see the notes after the results.", "structure": {"cell": {"a": 6.185, "c": 16.249}, "sites": [["Na", "9d", 0.5, 0, 0.5], ["Sc", "9e", 0.5, 0, 0], ["Cr", "3a", 0, 0, 0], ["O", "6c", 0, 0, 0.2662], ["O", "18h", 0.1542, 0.8458, 0.0641]], "relaxed_in": "r²SCAN+U (U = 1 eV on Cr)", "starting_structure": "a calculated one from the Alexandria database"}, "values": {"filled_shells": {"Sc 3d": {"electrons_per_atom": 1.2, "centre_eV": -2.87, "lower_mark_eV": -4.0, "upper_mark_eV": -1.7}, "Cr 3d": {"electrons_per_atom": 3.9, "centre_eV": -2.88, "lower_mark_eV": -4.6, "upper_mark_eV": -0.1}, "O 2p": {"electrons_per_atom": 5.0, "centre_eV": -2.39, "lower_mark_eV": -3.9, "upper_mark_eV": -1.0}}, "shares_within_0.3_eV_of_the_valence_band_top_percent": {"O 2p": 48, "Cr 3d": 46, "Sc 3d": 2, "the rest": 5}, "shares_within_0.3_eV_of_the_conduction_band_bottom_percent": {"Cr 3d": 69, "O 2p": 24, "Sc 3d": 2, "the rest": 4}, "shares_of_the_highest_filled_state_percent": {"O 2p": 51, "Cr 3d": 43, "Sc 3d": 1, "the rest": 4}, "shares_of_the_lowest_empty_state_percent": {"Cr 3d": 71, "O 2p": 22, "Sc 3d": 3, "the rest": 4}}, "ground_state": {"method": "r²SCAN+U", "program": "our DFT code", "energy_above_hull_meV_per_atom": 66, "magnetic_order": "antiferromagnetic", "kind_of_order_is_decided_in_this_method": false}, "notes_on_the_results": {"notes": ["The remaining notes are on the crystal's structure and ground state.", "The magnetic order is undecided, since the lowest states are too close to rank with confidence.", "The gap depends on the order: in r²SCAN+U and on the same k-points, another state, with a net moment of 2.0 μB per formula unit, has a gap that is 0.20 eV narrower.", "The electrons with a U may settle in several states, and this is the lowest that a search found in this cell.", "In our tests on oxides of tetravalent or pentavalent Cr, so narrow a gap in r²SCAN with a U was typically a quarter of HSE06's. So it may be several times too narrow, though the only one that we could set against measurement was too wide."]}, "run_times": {"this_property": ["Our DFT code, r²SCAN+U single point with density of states (30 atoms, 108 k-points, 726-point k-mesh for the density of states, spin-polarised): 3.0 min on 16 vCPUs (Intel Xeon)."]}}